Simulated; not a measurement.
{"formula": "Pr3AsS5Cl2", "space_group": "Cc", "property": "surface energy and band edges", "of": {"face": "(1 0 0)", "terminations": ["half a plane of S, with S at 0.71 Å and As at 1.47 Å beneath it as cut", "half a plane of S, with Pr at 1.90 Å beneath it as cut"]}, "method": {"name": "r²SCAN on a slab", "program": "our DFT code"}, "notes": ["The cut leaves half of one plane on each side, and a face that ends in a whole plane can have very different values.", "The cut breaks 10.1 Pr–S (3.01 to 3.04 Å) and 2.0 As–S (2.27 Å) bonds per nm², for the two new faces together.", "The slab's two sides differ, so its energy and stress are their means, and any pair of numbers is in the order of the terminations.", "The slab is bare and stoichiometric. A learned potential (PET-OMat) chose its cut.", "The remaining notes are on the crystal's structure and ground state.", "Pr is calculated as trivalent, with its 4f electrons held in the core, so their moment and levels are left out. Its PAW file is pslibrary's, regenerated with an added f projector that was set by agreement with VASP.", "The gap in r²SCAN is usually too narrow, but the 4f levels that are left out, above all Pr's and Tb's, can really lie inside a wide gap, and make the real one narrower still."], "caution": "Some of these results are doubtful; see the notes after them.", "structure": {"cell": {"a": 22.158, "b": 6.982, "c": 7.1, "beta": 98.95}, "sites": [["Pr", "4a", 0, 0.2025, 0], ["Pr", "4a", 0.1533, 0.208, 0.6494], ["Pr", "4a", 0.2997, 0.2105, 0.1339], ["As", "4a", 0.4536, 0.1902, 0.9435], ["S", "4a", 0.0304, 0.4235, 0.6646], ["S", "4a", 0.0736, 0.0546, 0.3287], ["S", "4a", 0.2295, 0.0553, 0.3947], ["S", "4a", 0.3864, 0.0499, 0.4705], ["S", "4a", 0.4187, 0.4164, 0.1294], ["Cl", "4a", 0.1606, 0.3925, 0.0153], ["Cl", "4a", 0.2845, 0.3993, 0.7682]], "relaxed_in": "r²SCAN", "starting_structure": "a calculated one from the Materials Project", "slab": {"atoms": 44, "thickness_A": 21.9, "surface_cell": {"a": 6.98, "b": 7.1, "gamma": 90.0}}}, "values": {"mean_surface_energy_J_per_m2": null, "ionisation_energy_eV": null, "electron_affinity_eV": null}, "ground_state": {"method": "r²SCAN", "program": "our DFT code", "energy_above_hull_meV_per_atom": 0, "magnetic_order_without_4f_moments": "none"}, "notes_on_the_results": {"notes": ["As cut, the slab has an electric field inside, from a polar cut or from charge that passes between its sides, and it wasn't relaxed. Another termination of this face needn't have one. Such a field tilts a slab's levels, and makes its energy depend on its thickness. So its figures are unreliable, and none is given as a value."], "on_the_method": {"known_error": "None applies, since it gives no value."}}, "run_times": {"this_property": ["The learned potential PET-OMat, first guess at the structure, which DFT may not use (22 atoms): 10 s on 4 vCPUs (Intel Xeon).", "The learned potential PET-OMat, screening and relaxations of candidate slabs, 6 runs (at most 128 atoms): from 71 s (1 face) to 7.3 min (14 faces) on 16 vCPUs (AMD EPYC), summing to 17 min.", "Our DFT code, r²SCAN single point, 29 runs: from 22 s (44 atoms, 16 k-points) to 9.1 min (132 atoms, 20 k-points, cell with vacuum) on 16 vCPUs (AMD EPYC), summing to 54 min.", "Our DFT code, r²SCAN single point, 6 runs (22 atoms): from 23 s to 34 s (both of those: 24 k-points) on 4 vCPUs (AMD EPYC), summing to 2.8 min.", "Our DFT code, r²SCAN relaxation in a fixed cell, 4 runs (3 k-points, cell with vacuum): from 57 s (66 atoms, 6 steps) to 2.0 min (110 atoms, 9 steps) on 16 vCPUs (AMD EPYC), summing to 5.8 min.", "Our DFT code, r²SCAN single point with band energies, 2 runs (110 atoms, 3 k-points, bands at 11 k-points, cell with vacuum): 2.7 to 3.0 min each on 16 vCPUs (AMD EPYC).", "Our DFT code, r²SCAN single point with band energies, 2 runs (22 atoms, bands at 1 k-point): 19 s (15 k-points) and 21 s (25 k-points) on 4 vCPUs (AMD EPYC).", "Our DFT code, HSE06 single point with band energies (22 atoms, 25 k-points, bands at 3 k-points): 4.2 min on 32 vCPUs (AMD EPYC).", "Our DFT code, HSE06 single point, 2 runs (66 atoms, 2 k-points, cell with vacuum): 11 to 14 min each on 32 vCPUs (AMD EPYC).", "Together these used 38 vCPU-hours.", "These runs were for 12 cuts of its faces together."]}}